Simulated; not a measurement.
{"formula": "Tl2AgCuF8", "space_group": "P-1", "property": "plasma frequency and Fermi velocity", "method": {"name": "r²SCAN+U (U = 3 eV on Cu)", "program": "The DFT code and BoltzTraP2 26.3.1", "known_error": "In our tests on 28 metals, its plasma frequencies missed the measured ones by 13% in the median and were mostly too high, most of all in the magnets Fe and FeSn, at 1.7 and 2.6 times the measured."}, "notes": ["BoltzTraP2 interpolated the bands from 7284 irreducible k-points. The sums over the Fermi surface are at 300 K, without spin–orbit coupling. The plasma frequency is Drude's, unscreened. All electrons are taken to have one mean free path λ, which isn't calculated. Correlations that make electrons heavier are left out.", "These figures depend on the U, and this method can leave a real Mott insulator metallic.", "These are the figures of the magnetic order that is given, and can change much with that order.", "The remaining notes are on the crystal's structure and ground state.", "r²SCAN+U can choose the wrong magnetic order, or give one to a crystal that really has none."], "caution": "The crystal's structure or ground state is in some doubt; see the notes after the results.", "values": {"plasma_frequency_eV": 1.82, "rms_fermi_velocity_1e5_m_per_s": 4.11, "resistivity_times_mean_free_path_1e-16_ohm_m2": 64.4, "lowest_plasma_frequency_eV": 0.85, "highest_plasma_frequency_eV": 2.32, "resistivity_times_mean_free_path_along_best_axis_1e-16_ohm_m2": 40.8, "resistivity_times_mean_free_path_along_worst_axis_1e-16_ohm_m2": 255}, "structure": {"cell": {"a": 4.193, "b": 5.408, "c": 7.588, "alpha": 87.74, "beta": 88.11, "gamma": 86.68}, "sites": [["Tl", "2i", 0.4327, 0.4967, 0.2516], ["Ag", "1a", 0, 0, 0], ["Cu", "1b", 0, 0, 0.5], ["F", "2i", 0.0834, 0.344, 0.7419], ["F", "2i", 0.1409, 0.1485, 0.2873], ["F", "2i", 0.3582, 0.7496, 0.5006], ["F", "2i", 0.4389, 0.7344, 0.988]], "relaxed_in": "r²SCAN+U (U = 3 eV on Cu)", "starting_structure": "a calculated one from the Alexandria database"}, "ground_state": {"method": "r²SCAN+U", "program": "dft", "energy_above_hull_meV_per_atom": 74, "magnetic_order": "antiferromagnetic", "kind_of_order_is_decided_in_this_method": false}, "notes_on_the_results": {"notes": ["The plasma frequency is 2.32 eV at 27° from a, 1.97 at 10° from [10−1] and 0.85 at 10° from b, with a root mean square of 1.82. On their own k-mesh, these sums have 0.11 states per eV and atom at the Fermi level.", "The resistivity times λ is 40.8 × 10⁻¹⁶ Ω m² at 24° from a, 55.1 at 9° from [10−1] and 255 at 8° from b, with a harmonic mean of 64.4.", "The remaining notes are on the crystal's structure and ground state.", "The magnetic order is undecided, since the lowest states are too close to rank with confidence.", "The crystal comes out as a metal with its U, which suits insulators: a U favours moments, and an order of charges or orbitals that would open a gap can be missed."]}, "run_times": {"this_property": ["r²SCAN+U single point with band energies, 27 runs (24 atoms, 280 k-points, spin-polarised): from 1.9 min (bands at 520 k-points) to 4.8 min (bands at 521 k-points) on 16 vCPUs, summing to 96 min.", "BoltzTraP2, band interpolation and Boltzmann transport, 4 runs (24 atoms, 6 bands): from 3 s (123 irreducible k-points) to 41 s (2,642 irreducible k-points) on 4 vCPUs, summing to 52 s.", "BoltzTraP2, band interpolation and Boltzmann transport (24 atoms, 6 bands, 7,284 irreducible k-points): 2.4 min on 32 vCPUs (AMD EPYC).", "Together these used 27 vCPU-hours."]}}